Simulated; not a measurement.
{"formula": "Ca5Ag2Au2", "space_group": "Cmce", "property": "orbital make-up of the electronic states", "method": {"name": "r²SCAN, with Löwdin's projections of the states", "program": "our DFT code", "known_error": "In our tests on 61 crystals, our DFT code and VASP agreed within 0.05 eV on a centre and 1 point on a share nine times in ten, but another choice of orbitals often changes a share by 10 to 60% of itself, and typically moves a centre by 0.1 eV, or by 0.3 for an early metal's d and 0.7 for a metal's p."}, "notes": ["Our DFT code projects the states on free atoms' orbitals, made orthogonal by Löwdin's method, and our own script averages over energy, so counts and shares are approximate.", "A shell's centre is the mean energy of the middle 80% of its filled states, over all its element's atoms, and its marks are the means around their 10% and 90% points. Its count includes its share of the bonds, so a formally empty shell has one too.", "Energies are from the Fermi level, and states are counted down to −12 eV. A shell may have gaps between its marks, so its centre is a mean and needn't be a level. Weight in a distant band can pull a mark far out, and the centre too.", "Densities of states are of both spins, and are converged to about 5%, except beside narrow peaks and in dips. Those at the Fermi level are averaged over about 0.1 eV, so beside a steep edge they take in its tail.", "The empty d shell of Ca is projected on for the shares, and not for the counts.", "The d shell of Ca is wide enough to take in part of the neighbours' states, so its weight at the Fermi level can be too high.", "These states are calculated without spin–orbit coupling, which would split Au 5d."], "caution": "Some of these results are doubtful; see the notes after them.", "structure": {"cell": {"a": 15.616, "b": 7.862, "c": 7.994}, "sites": [["Ca", "4a", 0, 0, 0], ["Ca", "16g", 0.1349, 0.1723, 0.3305], ["Ag", "8d", 0.2064, 0, 0], ["Au", "8f", 0, 0.1274, 0.6282]], "relaxed_in": "r²SCAN", "starting_structure": "a calculated one from the Alexandria database"}, "values": {"filled_shells": {"Ag 4d": {"electrons_per_atom": 9.9, "centre_eV": -5.09, "lower_mark_eV": -5.2, "upper_mark_eV": -4.9}, "Au 5d": {"electrons_per_atom": 9.9, "centre_eV": -4.89, "lower_mark_eV": -5.4, "upper_mark_eV": -4.3}}, "states_at_the_fermi_level_per_eV_per_atom": 0.52, "mean_states_per_eV_per_atom_in_ranges_from_the_fermi_level": {"−1.5 to 0 eV": 0.43, "−0.3 to 0 eV": 0.49, "0 to 0.3 eV": 0.58, "0 to 1.5 eV": 0.83}, "shares_at_the_fermi_level_percent": {"Ca 3d": 49, "Au 5d": 2, "Ag 4d": 1, "the rest": 49}, "states_at_the_fermi_level_per_eV_per_atom_of_its_element": {"Ca 3d": 0.46, "Ag 4d": 0.019, "Au 5d": 0.037}}, "ground_state": {"method": "r²SCAN", "program": "our DFT code", "energy_above_hull_meV_per_atom": 42, "magnetic_order": "none"}, "notes_on_the_results": {"notes": ["Within 1.5 eV of the Fermi level the density of states, per eV and atom and averaged over about 0.1 eV, is highest (1.28) at +1.10 eV. Within 1.5 eV of the Fermi level it is lowest (0.23) at the lower end of that range.", "The rest of the states lies in shells that aren't named, such as most elements' outer s, or in no orbital, as between the atoms. At the Fermi level it is so large that the named shells are a poor description. Most metals' empty p shells aren't projected on, so their neighbours' counts and shares take in part of that weight."]}, "run_times": {"this_property": ["Our DFT code, r²SCAN single point with density of states, 2 runs (18 atoms, 5×5×5 k-mesh, 900-point k-mesh for the density of states): 63 to 67 s each on 16 vCPUs (AMD EPYC).", "Of these, the runs added for the analysis of the shells (methods run: r²SCAN) used 18 vCPU-minutes.", "Of these, the runs added for the analysis of the Fermi level (methods run: r²SCAN) used 17 vCPU-minutes.", "A calculation may also rest on runs that weren't added for it."]}}